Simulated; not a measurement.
{"formula": "Ge3TeSe2", "space_group": "Cmc2_1", "property": "band gap under pressure", "method": {"name": "r²SCAN+rVV10, from cells of slightly less and more volume with the shape and atoms relaxed, at 0 K", "program": "dft", "known_error": "In our tests of r²SCAN on nine mostly stiff crystals without moments, the gap's dE/d ln V was on average 1.0 eV from the measured one and its dE/dP 7 meV per GPa, though a soft crystal's error per GPa can be many times that."}, "notes": ["Its molecules, chains or layers are only weakly bound to one another, so the modulus, and any slope per GPa, is rough.", "The slopes leave out spin–orbit coupling, which can change them."], "caution": "Some of these results are doubtful; see the notes after them.", "structure": {"cell": {"a": 11.154, "b": 11.047, "c": 5.984}, "sites": [["Ge", "4a", 0, 0.18, 0], ["Ge", "8b", 0.174, 0.3274, 0.4691], ["Te", "4a", 0, 0.1556, 0.5239], ["Se", "8b", 0.1665, 0.3332, 0.0278]], "relaxed_in": "r²SCAN+rVV10", "starting_structure": "a calculated one from the Alexandria database"}, "values": {"gap_slope_with_pressure_meV_per_GPa": -283, "gap_slope_with_log_volume_eV": 4.12, "least_direct_gap_slope_with_log_volume_eV": 3.13, "hydrostatic_bulk_modulus_GPa": 14.6}, "ground_state": {"method": "r²SCAN+rVV10", "program": "dft", "energy_above_hull_meV_per_atom": 149, "band_gap_eV": 0.31, "band_gap_with_spin_orbit_eV": 0.29, "magnetic_order": "none"}, "notes_on_the_results": {"notes": ["With 1% less and more volume (steps of 0.01 in ln V), and the shape and atoms relaxed, the pressure changes by +0.15 and −0.14 GPa, which is a bulk modulus of 14.6 GPa. Each 1% of volume changes a by 0.10%, b by 0.67% and c by 0.23%.", "The r²SCAN+rVV10 gap changes by −42 meV when squeezed and by +41 meV when stretched, so dE/d ln V is 4.12 eV and dE/dP is −282.6 meV per GPa.", "The least direct gap changes by −32 meV when squeezed and by +31 meV when stretched, so its dE/d ln V is 3.13 eV and its dE/dP is −214.7 meV per GPa.", "In this method a strain lowers the structure's energy, so it is mechanically unstable, and these results are for it with its symmetry kept.", "The remaining notes are on the crystal's structure and ground state.", "Another structure of this formula, one from OQMD in space group P3m1, lies 94 meV per atom below the crystal.", "In r²SCAN+rVV10, a gap as narrow as this crystal's is often half the real one, or less."]}, "run_times": {"this_property": ["r²SCAN+rVV10 relaxation in a fixed cell, 6 runs (12 atoms, 120 k-points): from 11 s (1 step) to 44 s (6 steps) on 16 vCPUs (AMD EPYC), summing to 2.5 min.", "r²SCAN+rVV10 single point with band energies, 3 runs (12 atoms, 64 k-points, bands at 27 k-points): 11 to 12 s each on 16 vCPUs (AMD EPYC), summing to 34 s.", "Together these used 50 vCPU-minutes."]}}